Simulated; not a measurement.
{"formula": "MgZn3O4", "space_group": "Pmn2_1", "property": "barrier to an ion's migration", "of": {"ion": "Mg", "charge": 2, "mechanism": "vacancy", "path": "the easiest that leads in all three directions"}, "method": {"name": "r²SCAN in a supercell, on paths from nudged elastic bands in the learned potential PET-MAD", "program": "The DFT code, with UPET 0.3.1 and ASE 3.30 for the paths", "known_error": "For doubly charged ions in crystals without moments we have compared only four barriers with measurements, which plain r²SCAN missed by 0.1 to 0.3 eV, three of them too low; the highest of those barriers is about 2.7 eV."}, "notes": ["The barrier is the least energy, above the lowest form of one isolated vacancy, at which the hops that were found join into one network in three directions. The energy to make the vacancy, its binding to other defects, and zero-point motion are left out.", "The supercell has 64 atoms and repeats every 10.0 Å, with the crystal's lattice held. The vacancy is made by removing Mg²⁺, against a uniform background charge, so no polaron goes with it.", "The potential's own figures and the size corrections come from structures that the learned potential PET-MAD relaxed and DFT didn't. The potential was trained on r²SCAN, and has no notion of charge.", "Each energy has its own size correction, for the strain between the defect and its periodic copies, which the potential finds in a cell of 256 atoms. By a sum over point charges, the charge's interaction with its copies makes the barrier too high by about 2.0 eV divided by the static permittivity, which wasn't calculated.", "The search follows a limited number of forms and hops, and can miss a lower path.", "Fixed settings of the search for hops, unless a run says otherwise: BFGS relaxes the defect's forms to 0.015 eV/Å or for 150 steps, whichever comes first. Each hop is first relaxed halfway along, in up to 5 of the roomiest ways past the atoms in between. Only hops that may bear on a barrier, and a few more, get a band, by one of those ways. Another way gets one only if its middle lies below that band's top, so a lower way can be missed. A band starts with 5 to 9 images between its ends, and has springs of 1 eV/Å² and the improved tangent. FIRE moves it to 0.3 eV/Å or for 25 steps, and then, with its top image climbing and looser limits for the others, to 0.04 eV/Å or for 80 steps. A band that passes a resting place is split there. A top image that hasn't settled is then moved on its own, by BFGS. A hop is given up if its ends relax to other places, if over 0.12 eV/Å is left on its top image, or if an atom jumps over 2.2 Å between images. In a larger cell BFGS relaxes each form and saddle to 0.01 eV/Å or for 110 steps, with a saddle kept from moving along its unstable mode, or along its band if none is found. It counts as lost there if its fastest atom's distance to one of its 4 nearest neighbours changes by over 0.3 Å. Any band still running 120 minutes into the search is stopped, and so is any relaxation at 180 minutes.", "Fixed settings of the denser bands in PET-MAD: up to 12 hops that still have no saddle, and may decide the easiest path or the barrier that was asked for, get such bands from two starts, and keep the lower. Those have 7 to 35 images between their ends, whatever number the run has set, and springs of 5 eV/Å². FIRE moves them whole for up to 250 steps, and only then do their top images climb, by BFGS. They are given up 220 minutes into the search, and in this potential the search's other two limits on time are 180 minutes longer than usual.", "Fixed settings of DFT's correction of a hop: it takes up to 10 quasi-Newton steps, which start from the potential's force constants and move no atom over 0.2 Å. They end once the next is predicted to change the energy by under 0.02 eV, or 0.06 after the last that is allowed, and that change is added. A saddle whose first forces reach 0.15 eV/Å (rms) is also tested by a step off it, if any step is left.", "The remaining notes are on the crystal's structure and ground state.", "The gap of an oxide of Zn, Cd, In or tetravalent Sn in r²SCAN is often half the real one."], "caution": "Some of these results are doubtful; see the notes after them.", "structure": {"cell": {"a": 6.486, "b": 5.617, "c": 5.187}, "sites": [["Mg", "2a", 0, 0.1659, 0], ["Zn", "2a", 0, 0.8307, 0.4997], ["Zn", "4b", 0.2499, 0.3342, 0.5], ["O", "2a", 0, 0.1657, 0.6195], ["O", "2a", 0, 0.8339, 0.1175], ["O", "4b", 0.2487, 0.3326, 0.1178]], "relaxed_in": "r²SCAN", "starting_structure": "a calculated one from the Alexandria database"}, "values": {"barrier_in_all_three_directions_by_its_own_sites_alone_eV": 5.44, "hops_calculated_in_DFT": [{"between": "two Mg sites", "length_Å": 5.62, "direction": "along b", "saddle_above_the_lowest_form_eV": 5.44}, {"between": "two Mg sites", "length_Å": 5.6, "saddle_above_the_lowest_form_eV": 5.93}], "neighbours_of_the_moving_ion": {"at_the_limiting_saddle": "3 O at 1.87 to 1.92 Å and 3 Zn at 2.41 to 2.59 Å", "nearest_other_atom_there": "O at 2.76 Å", "nearest_O_there_had_they_not_moved": "1.74 to 1.94 Å", "nearest_O_when_it_is_on_its_lattice_site": "4 at 1.97 Å"}, "size_correction_in_the_barrier_eV": 0.12, "by_the_learned_potential_alone": {"barrier_in_all_three_directions_by_its_own_sites_alone_eV": 5.34, "energies_along_the_limiting_hop_without_size_correction_eV": [0.0, 0.97, 3.35, 4.36, 5.22, 4.58, 3.63, 2.79, 1.84, 0.84, 0.0], "limiting_hop_bows_by_Å": 1.0}}, "ground_state": {"method": "r²SCAN", "program": "dft", "energy_above_hull_meV_per_atom": 24, "magnetic_order": "none"}, "notes_on_the_results": {"notes": ["Only hops between Mg's own sites were tried, and the limiting one is 5.62 Å long, while Zn has like sites 3.20 Å from them. A path by way of those is probably lower, so this needn't be Mg's real barrier. In three zinc-blende alloys, an ion's barrier by such long hops was 1.7 to 2.3 times that by short ones, at a composition where it had most of the sites.", "For the vacancy, DFT's energy is that of a structure which the potential relaxed and DFT didn't, since DFT's forces on it were already small. The path also needs 1 other kind of hop, with a lower saddle, which this calculation left to the potential.", "On the potential's vacancy and saddle, r²SCAN found forces of 0.10 eV/Å (rms). Relaxing the saddle in r²SCAN moved atoms by up to 0.15 Å. That took 1 step for the saddle.", "Of 5 candidate hops, the potential has a finished band for each. With no correction for the cell's size, it has the limiting hop's top at 5.22 eV. The lowest hops that this calculation left to the potential are one of 4.55 Å, with its top at 2.93 eV; one of 6.49 Å along a, at 4.80 eV by a path that bows 2.3 Å; one of 5.19 Å along c, at 5.05 eV.", "The easiest path, which crosses the crystal in the ac plane, takes 2.81 eV, by a calculation that rests partly on structures which only the potential relaxed. The 2.81 eV is by Mg's own sites alone, and a path by way of Zn's is probably lower.", "The potential's own barrier is rough, as any over 3 eV is, since a potential learns few cells that are so squeezed.", "In the supercell the potential has 2.93 eV for the saddle that limits its own easiest path, and on the same structures, with no atom moved, a second potential, PET-OMat, has 2.95 eV."]}, "run_times": {"this_property": ["The learned potential PET-MAD, relaxations and nudged elastic bands for a vacancy's hops, then single points of the smaller cell in PET-OMat (63 atoms, at least 5 paths, minima and saddles relaxed again with 255 atoms): 52 min on 16 vCPUs (AMD EPYC).", "The learned potential PET-MAD, finite-difference Hessian to precondition DFT's steps, 3 runs (63 atoms): 45 to 78 s each on 4 vCPUs (AMD EPYC), summing to 3.0 min.", "r²SCAN single point, 5 runs (63 atoms, 1 k-point, charged cell): 13 to 16 s each on 4 vCPUs (AMD EPYC), summing to 76 s.", "Together these used 14 vCPU-hours."]}}